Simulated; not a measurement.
{"formula": "SnF4", "space_group": "I4/mmm", "property": "relaxed structure and ground state", "method": {"name": "r²SCAN+D3", "program": "dft", "in_general": "The crystal is relaxed with density functional theory in a plane-wave PAW code, using r²SCAN+D3, with spin. That is r²SCAN, a meta-GGA functional, with the D3(BJ) correction for dispersion forces. DFT starts from a learned potential's guess (PET-MAD or PET-OMat) where that lies near the starting structure, and from the starting structure too where the guess goes far. A few collinear magnetic orders are tried wherever a moment survives, and the relaxation keeps the starting symmetry unless such an order lowers it. All this is at 0 K, for perfectly ordered crystals, without zero-point energy, spin–orbit coupling or a Hubbard U. D3 adds an attraction between pairs of atoms, whose strength goes by their elements and their numbers of neighbours. It is used with Becke–Johnson damping and without its three-body term. D4 has one, but its pair terms differ too, since they depend on charges and have other fitted numbers. In the binding between layers, chains or molecules, that difference outweighed the triples in about half of 38 crystals that we compared. For some elements the pairs' strength can change abruptly with the number of neighbours, which put steps of up to 75 meV per atom in the energies of their measured crystals as we scaled the cells. Such steps turned up with Cr, Mn, Fe, Co, Ni, Ge, Mo, Tc, Ru, Pd, In, Sn, W, Re, Tl and Pb, though seldom with some of them."}, "notes": ["The dispersion term of r²SCAN+D3 can change abruptly with an atom's number of neighbours. As we scaled measured crystals' cells, this put steps of up to 6 meV per atom in the energies of some with Sn. We didn't check this crystal or its elements' references for such a step. One could make its cell and energy wrong."], "structure": {"cell": {"a": 4.069, "c": 7.768}, "sites": [["Sn", "2a", 0, 0, 0], ["F", "4c", 0, 0.5, 0], ["F", "4e", 0, 0, 0.243]], "relaxed_in": "r²SCAN+D3", "starting_structure": "a measured one from the Crystallography Open Database", "before_relaxation": {"space_group": "I4/mmm", "cell": {"a": 4.05, "c": 7.93}, "sites": [["Sn", "2a", 0, 0, 0], ["F", "4c", 0, 0.5, 0], ["F", "4e", 0, 0, 0.237]]}}, "values": {"volume_Å3_per_atom": 12.86, "density_g_per_cm3": 5.03, "formation_energy_eV_per_atom": -2.646, "band_gap_eV": 4.22, "least_direct_gap_eV": 4.43, "magnetic_order": "none"}, "measured": ["Measured at an unlisted temperature: a = 4.050 Å and c = 7.930 Å (Naturwissenschaften 49, 254, 1962; COD 1528582). The relaxed volume is 1.1% smaller. In the measured cell, the relaxed fractional coordinates put every atom within 0.05 Å of its measured place."], "notes_on_the_results": {"notes": ["Relaxed SnF₄: space group I4/mmm, 5 atoms in the primitive cell, 12.86 Å³ per atom, 5.03 g/cm³", "Neighbours: Sn has 6 F (2 at 1.89 and 4 at 2.03 Å) [SnF₆ octahedron]. F1 has 2 Sn at 2.03 Å (180° apart). F2 has 1 Sn at 1.89 Å.", "The strongest bonds, judged by their lengths, form layers, and the shortest contact between those is F–F at 2.85 Å.", "Formation energy: −2.646 eV per atom, from grey Sn (space group Fd-3m) and F₂ molecules.", "Magnetism: no moments survive from a start with parallel spins.", "Band gap (r²SCAN+D3): 4.22 eV, indirect, from the zone-boundary point k = (0.5, 0.5, 0) to Γ. The least direct gap is 4.43 eV, at Γ. Here k is in the reciprocal axes of the conventional cell."]}, "run_times": {"this_calculation": ["r²SCAN+D3 single point (5 atoms, 128 k-points, spin-polarised): 12 s on 4 vCPUs (Intel Xeon).", "r²SCAN+D3 relaxation, 2 runs (5 atoms): 5 s (600 k-points, 2 steps) and 12 s (128 k-points, 7 steps) on 4 vCPUs.", "r²SCAN+D3 single point with band energies, 2 runs (5 atoms, 128 k-points): 3 s (bands at 7 k-points) and 4 s (bands at 90 k-points) on 4 vCPUs (AMD EPYC).", "s-dftd3, D3 dispersion energies at several volumes (5 atoms): 1 s on 4 vCPUs (AMD EPYC).", "Together these used 2.5 vCPU-minutes."]}}